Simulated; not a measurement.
{"material": "β-Al₀.₇₅Ga₁.₂₅O₃/β-Al₁.₂₅In₀.₂₅Ga₀.₅O₃ on β-Ga₂O₃(001)", "family": "junctions of β-Ga₂O₃'s alloys", "design": {"substrate": "beta-Ga2O3", "face": "001", "first": "beta-Al0.75Ga1.25O3", "second": "beta-Al1.25In0.25Ga0.5O3"}, "junction": "β-Al₀.₇₅Ga₁.₂₅O₃/β-Al₁.₂₅In₀.₂₅Ga₀.₅O₃ on β-Ga₂O₃(001)", "structure": "β-gallia", "substrate": "β-Ga₂O₃", "face": "(001)", "method": {"program": "dft", "version": "0.2.0 for most permittivities and relaxations of superlattices", "settings": "PAW at 520 eV. Each layer is relaxed in r²SCAN as a strained bulk crystal. Its band edges are those of a dielectric-dependent hybrid, which is PBE0 with its share of exact exchange set once to the inverse of the layer's electronic permittivity in r²SCAN. r²SCAN adds the shifts from a finer k-mesh and from spin–orbit coupling. The potentials at the atoms of an r²SCAN superlattice line up the two layers, whose middles are held while the interfaces relax, and the barriers are the mean of its two interfaces'."}, "check_against_measurements": {"summary": "The barrier for electrons was compared with 10 measured junctions of β-(Al,Ga)₂O₃ on β-Ga₂O₃ (Bhuiyan et al., 2020, 2021 and 2023; Wakabayashi et al., 2018), each a valence offset from photoemission plus measured gaps, with up to 52% Al, which was rounded to eighths. Its mean error was 0.07 eV in a value and 0.12 eV in a change between two junctions, but nine of the ten come from one laboratory and are uncertain by 0.15 to 0.2 eV, and four are on (100), which isn't offered here since its calculated value depends by up to 0.2 eV on where the alloy's cell is cut. The barrier for holes, on which the type of alignment rests, failed its check, and the face's effect, alloys with In or more Al, other substrates and the gaps are unchecked.", "properties": {"barrier for electrons": {"bar": "met", "least_change_taken_as_resolved": "0.2 eV"}}, "failed": {"barrier for holes": "an error in a change of 0.133 eV, against a bar of 0.06 and 0.125 for predicting no change"}}, "warnings": "An alloy is one small ordered cell, the interfaces are undoped, and the atoms don't vibrate. Whether a layer could be grown, or would relax its strain, separate or take another structure, is untested.", "definitions": "The barrier for electrons is the second layer's conduction edge less the first's, and that for holes is the first's valence edge less the second's. Of the four methods, the last is the result, and the only one that the check against measurements speaks of. The substrate only sets the lattice in the plane. Strain is positive under tension, against a lattice that in an alloy is interpolated linearly between calculated ones.", "barriers_from_the_first_layer_into_the_second_eV": {"r²SCAN": {"electrons": 0.02, "holes": 0.076}, "HSE06": {"electrons": -0.028, "holes": 0.092}, "dielectric-dependent hybrid": {"electrons": 0.015, "holes": 0.195}, "that hybrid with spin–orbit coupling": {"electrons": 0.015, "holes": 0.194}}, "calculated_alignment": "between straddling and staggered, as one barrier is under 0.1 eV", "layers": [{"material": "β-Al₀.₇₅Ga₁.₂₅O₃", "is_an_ordered_model_of_an_alloy": true, "strains_along_the_cell_vectors_in_the_plane_percent": [1.39, 1.6], "principal_strains_in_the_plane_percent": [1.39, 1.6], "strain_along_the_growth_percent": -0.91, "mean_bonds_A": {"Al–O": 1.951, "Ga–O": 2.001, "Ga–O in tetrahedra": 1.852}, "electronic_permittivity_r2scan": 3.47, "share_of_exact_exchange": 0.288, "orbitals_of_the_edges_r2scan": {"valence": {"O 2p": 0.985, "Ga 3d": 0.01}, "conduction": {"O 2s": 0.305, "O 2p": 0.051, "Al 3s": 0.136, "Ga 4s": 0.499, "Ga 4p": 0.007}}, "gap_eV": {"r²SCAN": 3.466, "HSE06": 4.593, "dielectric-dependent hybrid": 5.713, "that hybrid with spin–orbit coupling": 5.714}, "structure_before_relaxing_A": {"symbols": ["O", "O", "O", "O", "O", "O", "O", "O", "O", "O", "O", "O", "Al", "Al", "Al", "Ga", "Ga", "Ga", "Ga", "Ga"], "cell": [[12.254, 0.0, 0.0], [0.0, 3.039, 0.0], [-1.366191, 0.0, 5.520521]], "positions": [[1.871629, 0.0, 0.607257], [7.998629, 1.5195, 0.607257], [5.726873, 0.0, 1.418774], [11.853873, 1.5195, 1.418774], [9.537033, 0.0, 2.412468], [3.410033, 1.5195, 2.412468], [1.350777, 0.0, 3.108053], [7.477777, 1.5195, 3.108053], [5.160936, 0.0, 4.101747], [-0.966064, 1.5195, 4.101747], [9.01618, 0.0, 4.913264], [2.88918, 1.5195, 4.913264], [7.658656, 0.0, 1.733444], [1.531656, 1.5195, 1.733444], [3.229153, 0.0, 3.787077], [9.356153, 1.5195, 3.787077], [10.871071, 0.0, 1.131707], [4.744071, 1.5195, 1.131707], [0.016738, 0.0, 4.388814], [6.143738, 1.5195, 4.388814]]}, "structure_after_relaxing_A": {"symbols": ["O", "O", "O", "O", "O", "O", "O", "O", "O", "O", "O", "O", "Al", "Al", "Al", "Ga", "Ga", "Ga", "Ga", "Ga"], "cell": [[12.254, 0.0, 0.0], [0.0, 3.039, 0.0], [-1.423292, 0.0, 5.519195]], "positions": [[1.825313, -0.0, 0.659228], [7.900598, 1.5195, 0.622212], [5.755457, 0.0, 1.426624], [11.926111, 1.5195, 1.457805], [9.458773, -0.0, 2.363012], [3.350921, 1.5195, 2.402538], [1.378149, 0.0, 3.118482], [7.427922, 1.5195, 3.07997], [5.038963, -0.0, 4.065921], [-1.004961, 1.5195, 4.092087], [8.993868, 0.0, 4.934544], [2.890735, 1.5195, 4.872104], [7.610368, -0.0, 1.720552], [1.530767, 1.5195, 1.757327], [3.196679, 0.0, 3.770167], [9.319588, 1.5195, 3.781582], [10.911313, 0.0, 1.178466], [4.745164, 1.5195, 1.137482], [-0.000288, 0.0, 4.392898], [6.051638, 1.5195, 4.358943]]}}, {"material": "β-Al₁.₂₅In₀.₂₅Ga₀.₅O₃", "is_an_ordered_model_of_an_alloy": true, "strains_along_the_cell_vectors_in_the_plane_percent": [0.8, 1.13], "principal_strains_in_the_plane_percent": [0.8, 1.13], "strain_along_the_growth_percent": -0.26, "mean_bonds_A": {"In–O": 2.134, "Al–O": 1.962, "Al–O in tetrahedra": 1.788, "Ga–O in tetrahedra": 1.844}, "electronic_permittivity_r2scan": 3.31, "share_of_exact_exchange": 0.302, "orbitals_of_the_edges_r2scan": {"valence": {"O 2p": 0.978, "Al 3p": 0.013}, "conduction": {"O 2s": 0.276, "O 2p": 0.113, "In 5s": 0.172, "In 5p": 0.006, "Al 3s": 0.158, "Al 3p": 0.015, "Ga 4s": 0.255}}, "gap_eV": {"r²SCAN": 3.562, "HSE06": 4.656, "dielectric-dependent hybrid": 5.923, "that hybrid with spin–orbit coupling": 5.923}, "structure_before_relaxing_A": {"symbols": ["O", "O", "O", "O", "O", "O", "O", "O", "O", "O", "O", "O", "In", "Al", "Al", "Al", "Al", "Ga", "Al", "Ga"], "cell": [[12.254, 0.0, 0.0], [0.0, 3.039, 0.0], [-1.330361, 0.0, 5.552878]], "positions": [[1.87557, 0.0, 0.610817], [8.00257, 1.5195, 0.610817], [5.736081, 0.0, 1.42709], [11.863081, 1.5195, 1.42709], [9.55269, 0.0, 2.426608], [3.42569, 1.5195, 2.426608], [1.370949, 0.0, 3.12627], [7.497949, 1.5195, 3.12627], [5.187558, 0.0, 4.125788], [-0.939442, 1.5195, 4.125788], [9.048069, 0.0, 4.942061], [2.921069, 1.5195, 4.942061], [7.669907, 0.0, 1.743604], [1.542907, 1.5195, 1.743604], [3.253733, 0.0, 3.809274], [9.380733, 1.5195, 3.809274], [10.878416, 0.0, 1.13834], [4.751416, 1.5195, 1.13834], [0.045223, 0.0, 4.414538], [6.172223, 1.5195, 4.414538]]}, "structure_after_relaxing_A": {"symbols": ["O", "O", "O", "O", "O", "O", "O", "O", "O", "O", "O", "O", "In", "Al", "Al", "Al", "Al", "Ga", "Al", "Ga"], "cell": [[12.254, 0.0, 0.0], [0.0, 3.039, 0.0], [-1.34444, 0.0, 5.570399]], "positions": [[1.771008, -0.0, 0.628531], [8.062041, 1.5195, 0.434222], [5.576227, -0.0, 1.355261], [11.888185, 1.5195, 1.47193], [9.754545, 0.0, 2.533403], [3.273095, 1.5195, 2.394909], [1.315304, 0.0, 3.160436], [7.612996, 1.5195, 3.314046], [5.032021, -0.0, 4.028404], [-0.846893, 1.5195, 4.206352], [9.286461, 0.0, 5.048978], [2.86905, 1.5195, 4.842775], [7.683323, 0.0, 1.777602], [1.46433, 1.5195, 1.759263], [3.148393, -0.0, 3.738991], [9.542358, 1.5195, 3.937216], [10.997021, 0.0, 1.215784], [4.582564, 1.5195, 1.060501], [0.041254, 0.0, 4.460931], [6.042311, 1.5195, 4.334452]]}}], "superlattice": {"thicknesses_A": {"β-Al₀.₇₅Ga₁.₂₅O₃": 13.8, "β-Al₁.₂₅In₀.₂₅Ga₀.₅O₃": 13.9}, "atoms_held": [1, 4, 7, 10, 13, 16, 19, 21, 23, 25, 26, 28, 31, 34, 37, 39, 41, 44, 46, 48, 51, 53, 54, 56, 58, 60, 63, 66, 69, 72, 75, 78, 80, 82, 85, 88, 91, 93, 95, 98], "structure_before_relaxing_A": {"symbols": ["O", "O", "O", "O", "O", "O", "O", "O", "O", "O", "O", "O", "O", "O", "O", "O", "O", "O", "O", "O", "O", "O", "O", "O", "O", "O", "O", "O", "O", "O", "Al", "Al", "Al", "Al", "Al", "Al", "Al", "Al", "Ga", "Ga", "Ga", "Ga", "Ga", "Ga", "Ga", "Ga", "Ga", "Ga", "Ga", "Ga", "O", "O", "O", "O", "O", "O", "O", "O", "O", "O", "O", "O", "O", "O", "O", "O", "O", "O", "O", "O", "O", "O", "O", "O", "O", "O", "O", "O", "O", "O", "In", "In", "Al", "Al", "Al", "Al", "Al", "Al", "Al", "Al", "Al", "Al", "Ga", "Ga", "Al", "Al", "Al", "Ga", "Ga", "Ga"], "cell": [[12.254, 0.0, 0.0], [0.0, 3.039, 0.0], [5.33467, 0.0, 27.723985]], "positions": [[1.825313, 0.0, 0.659228], [12.656021, 0.0, 6.178423], [11.232729, 0.0, 11.697618], [7.900598, 1.5195, 0.622212], [6.477306, 1.5195, 6.141407], [5.054014, 1.5195, 11.660602], [5.755457, 0.0, 1.426624], [4.332165, 0.0, 6.945819], [2.908873, 0.0, 12.465014], [11.926111, 1.5195, 1.457805], [10.502819, 1.5195, 6.977], [9.079527, 1.5195, 12.496195], [9.458773, 0.0, 2.363012], [8.035481, 0.0, 7.882207], [6.612189, 0.0, 13.401402], [3.350921, 1.5195, 2.402538], [1.927629, 1.5195, 7.921733], [12.758337, 1.5195, 13.440928], [1.378149, 0.0, 3.118482], [12.208857, 0.0, 8.637677], [7.427922, 1.5195, 3.07997], [6.00463, 1.5195, 8.599165], [5.038963, 0.0, 4.065921], [3.615671, 0.0, 9.585116], [11.249039, 1.5195, 4.092087], [9.825747, 1.5195, 9.611282], [8.993868, 0.0, 4.934544], [7.570576, 0.0, 10.453739], [2.890735, 1.5195, 4.872104], [13.721443, 1.5195, 10.391299], [7.610368, 0.0, 1.720552], [6.187076, 0.0, 7.239747], [4.763784, 0.0, 12.758942], [1.530767, 1.5195, 1.757327], [12.361475, 1.5195, 7.276522], [10.938183, 1.5195, 12.795717], [3.196679, 0.0, 3.770167], [14.027387, 0.0, 9.289362], [9.319588, 1.5195, 3.781582], [7.896296, 1.5195, 9.300777], [10.911313, 0.0, 1.178466], [9.488021, 0.0, 6.697661], [8.064729, 0.0, 12.216856], [4.745164, 1.5195, 1.137482], [3.321872, 1.5195, 6.656677], [14.15258, 1.5195, 12.175872], [12.253712, 0.0, 4.392898], [10.83042, 0.0, 9.912093], [6.051638, 1.5195, 4.358943], [4.628346, 1.5195, 9.878138], [9.794558, 0.0, 17.211718], [8.450118, 0.0, 22.782117], [3.831591, 1.5195, 17.017409], [14.741151, 1.5195, 22.587808], [13.599777, 0.0, 17.938448], [12.255337, 0.0, 23.508847], [7.657735, 1.5195, 18.055117], [6.313295, 1.5195, 23.625516], [5.524095, 0.0, 19.11659], [16.433655, 0.0, 24.686989], [11.296645, 1.5195, 18.978096], [9.952205, 1.5195, 24.548495], [10.683294, 0.0, 14.173224], [9.338854, 0.0, 19.743623], [7.994414, 0.0, 25.314022], [4.726986, 1.5195, 14.326834], [15.636546, 1.5195, 19.897233], [14.292106, 1.5195, 25.467632], [14.400011, 0.0, 15.041192], [13.055571, 0.0, 20.611591], [11.711131, 0.0, 26.18199], [8.521097, 1.5195, 15.21914], [7.176657, 1.5195, 20.789539], [5.832217, 1.5195, 26.359938], [6.400451, 0.0, 16.061766], [5.056011, 0.0, 21.632165], [15.965571, 0.0, 27.202564], [12.23704, 1.5195, 15.855563], [10.8926, 1.5195, 21.425962], [9.54816, 1.5195, 26.996361], [15.706873, 0.0, 18.360789], [14.362433, 0.0, 23.931188], [9.48788, 1.5195, 18.34245], [8.14344, 1.5195, 23.912849], [12.516383, 0.0, 14.751779], [11.171943, 0.0, 20.322178], [9.827503, 0.0, 25.892577], [6.656348, 1.5195, 14.950004], [5.311908, 1.5195, 20.520403], [16.221468, 1.5195, 26.090802], [6.766571, 0.0, 17.798971], [5.422131, 0.0, 23.36937], [12.606114, 1.5195, 17.643688], [11.261674, 1.5195, 23.214087], [9.409244, 0.0, 15.473719], [8.064804, 0.0, 21.044118], [6.720364, 0.0, 26.614517], [3.156301, 1.5195, 15.34724], [14.065861, 1.5195, 20.917639], [12.721421, 1.5195, 26.488038]]}, "structure_after_relaxing_A": {"symbols": ["O", "O", "O", "O", "O", "O", "O", "O", "O", "O", "O", "O", "O", "O", "O", "O", "O", "O", "O", "O", "O", "O", "O", "O", "O", "O", "O", "O", "O", "O", "Al", "Al", "Al", "Al", "Al", "Al", "Al", "Al", "Ga", "Ga", "Ga", "Ga", "Ga", "Ga", "Ga", "Ga", "Ga", "Ga", "Ga", "Ga", "O", "O", "O", "O", "O", "O", "O", "O", "O", "O", "O", "O", "O", "O", "O", "O", "O", "O", "O", "O", "O", "O", "O", "O", "O", "O", "O", "O", "O", "O", "In", "In", "Al", "Al", "Al", "Al", "Al", "Al", "Al", "Al", "Al", "Al", "Ga", "Ga", "Al", "Al", "Al", "Ga", "Ga", "Ga"], "cell": [[12.254, 0.0, 0.0], [0.0, 3.039, 0.0], [5.33467, 0.0, 27.723985]], "positions": [[1.792617, 0.0, 0.602571], [12.656021, 0.0, 6.178423], [11.206818, 0.0, 11.71365], [7.880908, 1.5195, 0.634201], [6.477306, 1.5195, 6.141407], [5.102007, 1.5195, 11.684318], [5.746269, 0.0, 1.402868], [4.332165, 0.0, 6.945819], [2.951762, 0.0, 12.499553], [11.9218, 1.5195, 1.493265], [10.502819, 1.5195, 6.977], [9.059988, 1.5195, 12.489432], [9.45494, 0.0, 2.35475], [8.035481, 0.0, 7.882207], [6.669563, 0.0, 13.508552], [3.341704, 1.5195, 2.381162], [1.927629, 1.5195, 7.921733], [12.742613, 1.5195, 13.426801], [1.378686, 0.0, 3.111487], [12.208857, 0.0, 8.637677], [7.424769, 1.5195, 3.082141], [6.00463, 1.5195, 8.599165], [5.037591, 0.0, 4.054947], [3.615671, 0.0, 9.585116], [11.244597, 1.5195, 4.106365], [9.825747, 1.5195, 9.611282], [8.993868, 0.0, 4.934544], [7.56303, 0.0, 10.460542], [2.890735, 1.5195, 4.872104], [13.734297, 1.5195, 10.404292], [7.600552, 0.0, 1.735682], [6.187076, 0.0, 7.239747], [4.841394, 0.0, 12.808749], [1.525947, 1.5195, 1.724717], [12.361475, 1.5195, 7.276522], [10.90097, 1.5195, 12.811365], [3.187049, 0.0, 3.76304], [14.027387, 0.0, 9.289362], [9.325469, 1.5195, 3.781136], [7.896296, 1.5195, 9.300777], [10.921538, 0.0, 1.177305], [9.488021, 0.0, 6.697661], [8.048257, 0.0, 12.23203], [4.73093, 1.5195, 1.116061], [3.321872, 1.5195, 6.656677], [14.175826, 1.5195, 12.187791], [12.253712, 0.0, 4.392898], [10.82749, 0.0, 9.922138], [6.051638, 1.5195, 4.358943], [4.636872, 1.5195, 9.897994], [9.769943, 0.0, 17.191471], [8.450118, 0.0, 22.782117], [3.860333, 1.5195, 17.006155], [14.741151, 1.5195, 22.587808], [13.599777, 0.0, 17.938448], [12.247578, 0.0, 23.49813], [7.657735, 1.5195, 18.055117], [6.318498, 1.5195, 23.638786], [5.524095, 0.0, 19.11659], [16.419504, 0.0, 24.658817], [11.296645, 1.5195, 18.978096], [9.968609, 1.5195, 24.569217], [10.721454, 0.0, 14.195513], [9.338854, 0.0, 19.743623], [8.020057, 0.0, 25.337586], [4.696712, 1.5195, 14.169074], [15.636546, 1.5195, 19.897233], [14.277811, 1.5195, 25.487071], [14.429392, 0.0, 15.085781], [13.055571, 0.0, 20.611591], [11.765875, 0.0, 26.207569], [8.469417, 1.5195, 15.160016], [7.176657, 1.5195, 20.789539], [5.81835, 1.5195, 26.351074], [6.352381, 0.0, 16.044342], [5.056011, 0.0, 21.632165], [15.911644, 0.0, 27.108118], [12.253223, 1.5195, 15.86585], [10.8926, 1.5195, 21.425962], [9.63238, 1.5195, 27.050865], [15.706873, 0.0, 18.360789], [14.328648, 0.0, 23.936436], [9.48788, 1.5195, 18.34245], [8.16011, 1.5195, 23.926041], [12.568189, 0.0, 14.782924], [11.171943, 0.0, 20.322178], [9.872979, 0.0, 25.932482], [6.560067, 1.5195, 14.913822], [5.311908, 1.5195, 20.520403], [16.213529, 1.5195, 26.027602], [6.757582, 0.0, 17.78702], [5.422131, 0.0, 23.36937], [12.613552, 1.5195, 17.649047], [11.261674, 1.5195, 23.214087], [9.381831, 0.0, 15.449294], [8.064804, 0.0, 21.044118], [6.71884, 0.0, 26.603353], [3.210672, 1.5195, 15.313622], [14.065861, 1.5195, 20.917639], [12.754715, 1.5195, 26.595315]]}}, "run_times": ["r²SCAN relaxation of a strained layer in the DFT code, 2 runs (20 atoms): 44 to 57 s each on 16 vCPUs (AMD EPYC, Intel Xeon).", "r²SCAN bands and permittivity of a strained layer in the DFT code, 2 runs (20 atoms): 68 s each on 16 vCPUs (AMD EPYC).", "r²SCAN, HSE06, dielectric-dependent hybrid and spin–orbit levels of a strained layer in the DFT code, 2 runs (20 atoms): 65 to 156 s each on 16 vCPUs (AMD EPYC).", "r²SCAN relaxation of the superlattice (100 atoms): 59 s on 16 vCPUs (AMD EPYC)."]}